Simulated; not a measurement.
{"formula": "Tl4CeS4", "space_group": "C2/m", "property": "effective masses", "method": {"name": "r²SCAN+rVV10 without spin–orbit coupling or phonons, as the bare bands' conductivity masses, averaged over each edge's carriers at 300 K", "program": "The DFT code and BoltzTraP2 26.3.1"}, "notes": ["A carrier's mass is the harmonic mean over directions.", "The distance to the next band is the least at one k-point, among the states within 0.1 eV of the edge.", "A density-of-states mass gives the effective density of states at 300 K, and can lie under the conductivity mass where a band isn't parabolic.", "Spin–orbit coupling on its heavy atoms can change the masses markedly.", "Values are capped at 50 mₑ. A heavier mass is only rough, and the interpolation's noise can make it far too light.", "Coordinates of k are in the reciprocal axes of the conventional cell.", "The remaining notes are on the crystal's structure and ground state.", "r²SCAN leaves the 4f electron of trivalent Ce at the Fermi level, which can make an insulator a metal. A partly filled 4f shell has several states in r²SCAN, and a calculation can end in one that is up to 0.1 eV per atom above the lowest.", "Without spin–orbit coupling, a narrow gap in r²SCAN+rVV10 of a compound of Sb, Te, Hg or Tl can be too wide as well as too narrow.", "With spin–orbit coupling a gap in r²SCAN+rVV10 is usually too narrow, so it needn't be nearer the real one than the gap without."], "caution": "Some of these results are doubtful; see the notes after them.", "structure": {"cell": {"a": 13.709, "b": 4.127, "c": 10.337, "beta": 121.16}, "sites": [["Tl", "4i", 0.1892, 0, 0.763], ["Tl", "4i", 0.4165, 0, 0.5996], ["Ce", "2a", 0, 0, 0], ["S", "4i", 0.1712, 0, 0.2917], ["S", "4i", 0.3948, 0, 0.058]], "relaxed_in": "r²SCAN+rVV10", "starting_structure": "a calculated one from the Alexandria database"}, "values": {"electron_mass_mₑ": 40, "electron_masses_by_direction_mₑ": {"along b": 15, "at 4° from a": "over 50", "at 4° from the normal to the ab plane": "over 50"}, "electron_mass_within_layers_mₑ": 29, "electron_density_of_states_mass_mₑ": 30, "effective_density_of_conduction_states_at_300_K_per_cm3": 4e+21, "conduction_bottom_at": "zone-boundary point k = (1, 0, 0)", "distance_to_the_next_conduction_band_eV": 0.0, "hole_mass_mₑ": 1.2, "hole_masses_by_direction_mₑ": {"along b": 0.64, "at 2° from a": 1.2, "at 2° from the normal to the ab plane": 8.7}, "hole_mass_within_layers_mₑ": 1.2, "hole_density_of_states_mass_mₑ": 2.5, "effective_density_of_valence_states_at_300_K_per_cm3": 1e+20, "valence_top_at": "near k = (0.07, 0, 0.37)", "distance_to_the_next_valence_band_eV": 0.0}, "ground_state": {"method": "r²SCAN+rVV10", "program": "dft", "energy_above_hull_meV_per_atom": 0, "magnetic_order": "none"}, "notes_on_the_results": {"notes": ["The conduction band comes within 0.02 eV of its bottom at a point near k = (0.07, 0, 0.37) too.", "Electrons, whose edge lies at the zone-boundary point k = (1, 0, 0): 15.0 mₑ along b, 130 at 4° from a and 570 at 4° from the normal to the ab plane, with a harmonic mean of 39.5. Within the layers the mass runs from 15.0 mₑ along b to 550 at 10° from the normal to the ab plane, with a harmonic mean of 29.2, or 23.1 with the heavier counted as 50. Their band comes within 0.02 eV of that edge at a point near k = (0.07, 0, 0.37), where the gap counts as direct. Their density-of-states mass, with all bands and valleys, is 29.6 mₑ. At the edge's own wavevector, the next band lies 0.13 eV higher. Among the states within 0.1 eV of the edge, that vertical distance falls to zero.", "HSE06 puts the conduction bottom at zone-boundary point k = (0.5, 0.5, −0.5), so the electrons' masses may differ from these.", "HSE06 puts the valence top at zone-boundary point k = (0, 0, 0.5), so the holes' masses may differ from these.", "The gap of these bands, 0.79 eV, is well under HSE06's with spin–orbit coupling, 1.32, so their edges may be other states than the real ones, or have other shapes.", "The conduction band may be cerium's 4f, which r²SCAN misplaces.", "A check of the slopes at some points suggests that the interpolation makes the electrons about 10% too heavy.", "The remaining notes are on the crystal's structure and ground state.", "Its Ce comes out tetravalent, with no moment, which is doubtful in a compound without N, O, F or Cl: in our tests Ce was trivalent in all 30 such compounds that had a gap and a measured structure, though most of their formulas ask for that. So the real crystal, if it exists, may have moments on Ce, and then a narrower gap or none, whatever the method's usual error."], "on_the_method": {"known_error": "We have no test on bands as narrow as its electrons', whose masses depend strongly on the functional, and whose real carriers often hop as small polarons."}}, "run_times": {"this_property": ["r²SCAN+rVV10 single point with band energies, 5 runs (9 atoms, 108 k-points): from 7 s (bands at 67 k-points) to 13 s (bands at 320 k-points) on 16 vCPUs, summing to 56 s.", "r²SCAN+rVV10 single point with band energies (9 atoms, 108 k-points, bands at 2 k-points): 11 s on 4 vCPUs (Intel Xeon).", "BoltzTraP2, band interpolation and Boltzmann transport (9 atoms, 9 bands, 582 irreducible k-points): 9 s on 4 vCPUs (AMD EPYC).", "Together these used 16 vCPU-minutes."]}}